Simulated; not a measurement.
{"material": "monolayer SnSe on Hf(0001)", "family": "contacts to monolayer semiconductors", "design": {"channel": "SnSe", "contact": "Hf", "face": null}, "system": "monolayer SnSe on Hf(0001)", "channel": "SnSe", "contact": "Hf", "contact_structure": "hcp", "contact_face": "(0001)", "method": "One unstrained sheet on a slab of the contact, relaxed in r²SCAN+rVV10 by our DFT code, with 0.1 eV of Gaussian smearing, from a structure that the learned potential PET-MAD had chosen and relaxed. The Fermi level and the electrostatic potential are from r²SCAN+rVV10 single points in our DFT code. The work of separation is from r²SCAN+rVV10 single points on the whole and its two parts, in our DFT code. The free sheet's HSE06 band edges, from our DFT code, with corrections for spin–orbit coupling and the k-mesh from r²SCAN+rVV10 in VASP 6.6.1 (our patched build), are placed by the electrostatic potential at the sheet's innermost atoms. The values are the cells' weighted mean.", "check_against_measurements": {"summary": "Against published spectra of 18 monolayers on clean conductors (such as those of Bruix et al.), hole barriers were 0.20 eV off (root mean square, and 0.64 at worst), and the change from one channel to another 0.13 eV off, while three monolayer transistors' electron barriers (Xing et al. and Liu et al.) were 0.16 to 0.63 eV under the calculated ones. The change from one contact to another is much less sure: in those spectra it was 0.23 eV off, no better than predicting no change (0.20), and in devices, mostly of thicker flakes that were calculated as one sheet, it was 0.34 eV off against 0.42, a gain that rests on one laboratory's series, with only 5 of 14 large calculated changes measured at half their size or more. One more measured contact gave no result, as its relaxation didn't settle. A later comparison, with one spectrum each of MoSSe, WSSe, PtTe₂, phosphorene, arsenene and PbI₂ (such as that of Sakano et al.), was worse: their hole barriers were 0.38 eV off (0.73 for phosphorene), and a change of channel 0.41 eV, against 0.73 for predicting none. Beyond those, only the dichalcogenides of Mo and W, PtSe₂, InSe and GaSe were compared. The other properties, the metallic compounds and most of the other contacts weren't.", "properties": {"electron barrier": {"bar": "missed, with an error of 0.23 eV in a change of contact in spectra, against 0.20 for predicting no change, though it met the bar in devices and, over all the spectra, for a change of channel", "least_change_taken_as_resolved": "0.45 eV"}, "hole barrier": {"bar": "missed, with an error of 0.23 eV in a change of contact in spectra, against 0.20 for predicting no change, though it met the bar in devices and, over all the spectra, for a change of channel", "least_change_taken_as_resolved": "0.45 eV"}}, "failed": {"a barrier's change between two contacts, against spectra": "an error in a change of 0.23 eV, against a bar of 0.40 and 0.20 for predicting no change, though it beat that against devices"}}, "limits": "This is an ideal, clean and static contact to an undoped sheet, unlike a metal that is evaporated straight onto one. The free sheet's edges are moved rigidly, which leaves out the contact's screening of the gap and the mixing of their states. Barriers read from transistors can be far lower. Only pure Fe, Co and Ni have spin, and no charge density wave is looked for, though a contact's free top layer can relax into one. The sheet can shift one thin slab's work function by up to about 0.3 eV.", "caution": "Some of these results are doubtful; see the notes after them.", "definitions": "The electron barrier is the sheet's conduction edge less the Fermi level, and the hole barrier the Fermi level less its valence edge. The spacing is between the two facing planes of atoms. Each element of the sheet's lower face counts as a plane of its own, and the spacing is to the mean height of whichever lies lower. The work of separation parts the two without letting either relax.", "free_sheet": {"structure": "puckered", "lattice_A": [4.163, 4.5], "ionisation_energy_eV": 4.752, "electron_affinity_eV": 3.206}, "values": {"electron_barrier_eV": 0.852, "hole_barrier_eV": 0.693, "work_function_of_slab_underside_eV": 4.547, "vacuum_level_change_on_adding_sheet_eV": 0.023, "rigid_work_of_separation_J_per_m2": 4.299, "spacing_between_outer_planes_A": 1.971}, "cells": [{"contact_thickness": "4 planes", "contact_strains": [0.0236, -0.0198], "area_A2": 149.88, "weight": 0.5, "values": {"electron_barrier_eV": 0.847, "hole_barrier_eV": 0.698, "work_function_of_slab_underside_eV": 4.541, "vacuum_level_change_on_adding_sheet_eV": 0.027, "rigid_work_of_separation_J_per_m2": 4.279, "spacing_between_outer_planes_A": 1.972}, "largest_force_eV_per_A": 0.035, "structure_from_learned_potential": {"cell_A": [[8.326, 0.0, 0.0], [0.0, 18.001, 0.0], [0.0, 0.0, 27.408]], "symbols": ["Sn", "Sn", "Se", "Se", "Sn", "Sn", "Se", "Se", "Sn", "Sn", "Se", "Se", "Sn", "Sn", "Se", "Se", "Sn", "Sn", "Se", "Se", "Sn", "Sn", "Se", "Se", "Sn", "Sn", "Se", "Se", "Sn", "Sn", "Se", "Se", "Hf", "Hf", "Hf", "Hf", "Hf", "Hf", "Hf", "Hf", "Hf", "Hf", "Hf", "Hf", "Hf", "Hf", "Hf", "Hf", "Hf", "Hf", "Hf", "Hf", "Hf", "Hf", "Hf", "Hf", "Hf", "Hf", "Hf", "Hf", "Hf", "Hf", "Hf", "Hf", "Hf", "Hf", "Hf", "Hf", "Hf", "Hf", "Hf", "Hf", "Hf", "Hf", "Hf", "Hf", "Hf", "Hf", "Hf", "Hf", "Hf", "Hf", "Hf", "Hf", "Hf", "Hf", "Hf", "Hf", "Hf", "Hf", "Hf", "Hf", "Hf", "Hf", "Hf", "Hf", "Hf", "Hf", "Hf", "Hf"], "positions_A": [[2.944, 8.899, 16.781], [5.235, 10.838, 19.617], [3.252, 8.744, 19.323], [3.647, 12.054, 16.465], [0.626, 10.778, 16.904], [4.652, 15.529, 19.281], [2.799, 13.786, 19.904], [4.241, 15.42, 16.413], [1.944, 17.913, 16.962], [5.522, 20.513, 19.868], [2.813, 17.57, 19.383], [4.822, 18.607, 16.39], [2.115, 20.87, 17.063], [5.078, 24.631, 20.028], [2.969, 22.948, 20.294], [2.756, 24.036, 16.53], [5.498, 6.57, 17.007], [9.052, 11.075, 19.867], [7.143, 9.221, 20.332], [6.266, 9.955, 16.555], [6.908, 13.277, 16.855], [9.137, 15.574, 19.94], [7.198, 13.178, 19.424], [9.508, 14.354, 16.417], [7.645, 16.533, 17.172], [9.29, 20.373, 19.936], [7.276, 18.549, 19.502], [7.715, 19.789, 16.308], [5.11, 21.506, 17.021], [9.252, 24.259, 19.328], [7.467, 22.409, 20.408], [8.079, 23.141, 16.461], [5.887, 2.091, 14.415], [2.965, 1.069, 14.487], [0.023, -0.053, 14.487], [6.332, 5.195, 14.473], [3.443, 4.184, 14.58], [0.531, 3.23, 14.472], [6.896, 8.321, 14.559], [4.01, 7.33, 14.453], [1.011, 6.378, 14.494], [7.354, 11.511, 14.474], [4.444, 10.43, 14.511], [1.457, 9.448, 14.364], [7.803, 14.777, 14.401], [4.892, 13.633, 14.562], [1.904, 12.589, 14.517], [5.48, 16.848, 14.541], [2.411, 15.868, 14.546], [4.082, 2.471, 12.025], [1.143, 1.412, 12.025], [6.53, 0.353, 12.025], [4.571, 5.647, 12.025], [1.633, 4.588, 12.025], [7.02, 3.53, 12.025], [5.061, 8.824, 12.025], [2.122, 7.765, 12.025], [7.51, 6.706, 12.025], [5.551, 12.001, 12.025], [2.612, 10.942, 12.025], [8.0, 9.883, 12.025], [6.041, 15.177, 12.025], [3.102, 14.118, 12.025], [0.163, 13.06, 12.025], [3.592, 17.295, 12.025], [0.653, 16.236, 12.025], [5.877, 2.118, 9.411], [2.939, 1.059, 9.411], [0.0, 0.0, 9.411], [6.367, 5.294, 9.411], [3.428, 4.236, 9.411], [0.49, 3.177, 9.411], [6.857, 8.471, 9.411], [3.918, 7.412, 9.411], [0.98, 6.353, 9.411], [7.347, 11.648, 9.411], [4.408, 10.589, 9.411], [1.469, 9.53, 9.411], [7.836, 14.824, 9.411], [4.898, 13.766, 9.411], [1.959, 12.707, 9.411], [5.388, 16.942, 9.411], [2.449, 15.883, 9.411], [4.082, 2.471, 7.0], [1.143, 1.412, 7.0], [6.53, 0.353, 7.0], [4.571, 5.647, 7.0], [1.633, 4.588, 7.0], [7.02, 3.53, 7.0], [5.061, 8.824, 7.0], [2.122, 7.765, 7.0], [7.51, 6.706, 7.0], [5.551, 12.001, 7.0], [2.612, 10.942, 7.0], [8.0, 9.883, 7.0], [6.041, 15.177, 7.0], [3.102, 14.118, 7.0], [0.163, 13.06, 7.0], [3.592, 17.295, 7.0], [0.653, 16.236, 7.0]]}, "structure_after_dft": {"cell_A": [[8.326, 0.0, 0.0], [0.0, 18.001, 0.0], [0.0, 0.0, 27.408]], "symbols": ["Sn", "Sn", "Se", "Se", "Sn", "Sn", "Se", "Se", "Sn", "Sn", "Se", "Se", "Sn", "Sn", "Se", "Se", "Sn", "Sn", "Se", "Se", "Sn", "Sn", "Se", "Se", "Sn", "Sn", "Se", "Se", "Sn", "Sn", "Se", "Se", "Hf", "Hf", "Hf", "Hf", "Hf", "Hf", "Hf", "Hf", "Hf", "Hf", "Hf", "Hf", "Hf", "Hf", "Hf", "Hf", "Hf", "Hf", "Hf", "Hf", "Hf", "Hf", "Hf", "Hf", "Hf", "Hf", "Hf", "Hf", "Hf", "Hf", "Hf", "Hf", "Hf", "Hf", "Hf", "Hf", "Hf", "Hf", "Hf", "Hf", "Hf", "Hf", "Hf", "Hf", "Hf", "Hf", "Hf", "Hf", "Hf", "Hf", "Hf", "Hf", "Hf", "Hf", "Hf", "Hf", "Hf", "Hf", "Hf", "Hf", "Hf", "Hf", "Hf", "Hf", "Hf", "Hf", "Hf", "Hf"], "positions_A": [[2.459, 8.615, 16.789], [5.278, 10.61, 19.191], [3.152, 8.575, 19.28], [3.701, 12.075, 16.451], [0.786, 10.985, 16.894], [4.588, 15.421, 19.341], [2.736, 13.658, 19.857], [4.212, 15.458, 16.417], [1.842, 17.624, 16.966], [5.264, 20.488, 19.724], [2.817, 17.501, 19.359], [4.726, 18.679, 16.368], [2.08, 20.638, 17.001], [4.951, 24.548, 19.988], [2.86, 22.766, 20.268], [3.0, 23.839, 16.554], [5.669, 6.636, 17.059], [9.046, 10.942, 19.848], [7.134, 9.042, 20.15], [6.393, 9.997, 16.497], [6.698, 13.823, 17.122], [9.096, 15.416, 19.754], [7.174, 12.989, 19.542], [9.462, 14.302, 16.382], [7.392, 16.727, 17.279], [9.242, 20.199, 19.858], [7.007, 18.374, 19.434], [7.674, 19.88, 16.36], [5.116, 21.68, 17.001], [9.131, 24.079, 19.274], [7.4, 22.179, 20.323], [8.203, 23.159, 16.452], [5.864, 2.092, 14.406], [2.907, 0.979, 14.438], [0.002, -0.039, 14.519], [6.373, 5.203, 14.456], [3.43, 4.12, 14.48], [0.508, 3.216, 14.42], [6.884, 8.332, 14.507], [3.984, 7.337, 14.446], [1.068, 6.374, 14.488], [7.356, 11.604, 14.465], [4.432, 10.43, 14.526], [1.499, 9.42, 14.325], [7.786, 14.771, 14.392], [4.904, 13.652, 14.543], [1.934, 12.581, 14.464], [5.447, 16.877, 14.512], [2.42, 15.804, 14.486], [4.082, 2.471, 12.042], [1.143, 1.412, 12.042], [6.53, 0.353, 12.042], [4.571, 5.647, 12.042], [1.633, 4.588, 12.042], [7.02, 3.53, 12.042], [5.061, 8.824, 12.042], [2.122, 7.765, 12.042], [7.51, 6.706, 12.042], [5.551, 12.001, 12.042], [2.612, 10.942, 12.042], [8.0, 9.883, 12.042], [6.041, 15.177, 12.042], [3.102, 14.118, 12.042], [0.163, 13.06, 12.042], [3.592, 17.295, 12.042], [0.653, 16.236, 12.042], [5.877, 2.118, 9.414], [2.939, 1.059, 9.414], [0.0, 0.0, 9.414], [6.367, 5.294, 9.414], [3.428, 4.236, 9.414], [0.49, 3.177, 9.414], [6.857, 8.471, 9.414], [3.918, 7.412, 9.414], [0.98, 6.353, 9.414], [7.347, 11.648, 9.414], [4.408, 10.589, 9.414], [1.469, 9.53, 9.414], [7.836, 14.824, 9.414], [4.898, 13.766, 9.414], [1.959, 12.707, 9.414], [5.388, 16.942, 9.414], [2.449, 15.883, 9.414], [4.082, 2.471, 7.06], [1.143, 1.412, 7.06], [6.53, 0.353, 7.06], [4.571, 5.647, 7.06], [1.633, 4.588, 7.06], [7.02, 3.53, 7.06], [5.061, 8.824, 7.06], [2.122, 7.765, 7.06], [7.51, 6.706, 7.06], [5.551, 12.001, 7.06], [2.612, 10.942, 7.06], [8.0, 9.883, 7.06], [6.041, 15.177, 7.06], [3.102, 14.118, 7.06], [0.163, 13.06, 7.06], [3.592, 17.295, 7.06], [0.653, 16.236, 7.06]]}}, {"contact_thickness": "5 planes", "contact_strains": [0.0236, -0.0198], "area_A2": 149.88, "weight": 0.5, "values": {"electron_barrier_eV": 0.857, "hole_barrier_eV": 0.688, "work_function_of_slab_underside_eV": 4.554, "vacuum_level_change_on_adding_sheet_eV": 0.019, "rigid_work_of_separation_J_per_m2": 4.319, "spacing_between_outer_planes_A": 1.971}, "largest_force_eV_per_A": 0.039, "structure_from_learned_potential": {"cell_A": [[8.326, 0.0, 0.0], [0.0, 18.001, 0.0], [0.0, 0.0, 29.943]], "symbols": ["Sn", "Sn", "Se", "Se", "Sn", "Sn", "Se", "Se", "Sn", "Sn", "Se", "Se", "Sn", "Sn", "Se", "Se", "Sn", "Sn", "Se", "Se", "Sn", "Sn", "Se", "Se", "Sn", "Sn", "Se", "Se", "Sn", "Sn", "Se", "Se", "Hf", "Hf", "Hf", "Hf", "Hf", "Hf", "Hf", "Hf", "Hf", "Hf", "Hf", "Hf", "Hf", "Hf", "Hf", "Hf", "Hf", "Hf", "Hf", "Hf", "Hf", "Hf", "Hf", "Hf", "Hf", "Hf", "Hf", "Hf", "Hf", "Hf", "Hf", "Hf", "Hf", "Hf", "Hf", "Hf", "Hf", "Hf", "Hf", "Hf", "Hf", "Hf", "Hf", "Hf", "Hf", "Hf", "Hf", "Hf", "Hf", "Hf", "Hf", "Hf", "Hf", "Hf", "Hf", "Hf", "Hf", "Hf", "Hf", "Hf", "Hf", "Hf", "Hf", "Hf", "Hf", "Hf", "Hf", "Hf", "Hf", "Hf", "Hf", "Hf", "Hf", "Hf", "Hf", "Hf", "Hf", "Hf", "Hf", "Hf", "Hf", "Hf", "Hf", "Hf", "Hf"], "positions_A": [[2.918, 8.88, 19.301], [5.235, 10.815, 22.008], [3.225, 8.736, 21.845], [3.64, 12.05, 18.993], [0.633, 10.781, 19.433], [4.646, 15.522, 21.818], [2.793, 13.779, 22.44], [4.245, 15.409, 18.948], [1.952, 17.9, 19.495], [5.51, 20.494, 22.388], [2.817, 17.572, 21.915], [4.824, 18.597, 18.922], [2.113, 20.861, 19.595], [5.058, 24.628, 22.568], [2.958, 22.935, 22.824], [2.756, 24.017, 19.06], [5.483, 6.562, 19.542], [9.034, 11.059, 22.409], [7.11, 9.235, 22.891], [6.264, 9.956, 19.099], [6.925, 13.288, 19.388], [9.129, 15.557, 22.475], [7.203, 13.186, 21.962], [9.515, 14.35, 18.95], [7.65, 16.527, 19.708], [9.288, 20.36, 22.469], [7.27, 18.539, 22.032], [7.711, 19.79, 18.842], [5.091, 21.492, 19.553], [9.235, 24.243, 21.867], [7.459, 22.393, 22.943], [8.075, 23.142, 18.989], [5.885, 2.086, 16.946], [2.965, 1.065, 17.022], [0.025, -0.054, 17.024], [6.328, 5.192, 17.004], [3.445, 4.177, 17.106], [0.532, 3.226, 17.002], [6.89, 8.317, 17.099], [4.005, 7.326, 16.982], [1.008, 6.374, 17.024], [7.354, 11.507, 17.007], [4.446, 10.425, 17.049], [1.454, 9.442, 16.887], [7.804, 14.778, 16.929], [4.895, 13.627, 17.093], [1.902, 12.587, 17.049], [5.481, 16.839, 17.076], [2.413, 15.865, 17.084], [4.082, 2.471, 14.544], [1.143, 1.412, 14.544], [6.53, 0.353, 14.544], [4.571, 5.647, 14.544], [1.633, 4.588, 14.544], [7.02, 3.53, 14.544], [5.061, 8.824, 14.544], [2.122, 7.765, 14.544], [7.51, 6.706, 14.544], [5.551, 12.001, 14.544], [2.612, 10.942, 14.544], [8.0, 9.883, 14.544], [6.041, 15.177, 14.544], [3.102, 14.118, 14.544], [0.163, 13.06, 14.544], [3.592, 17.295, 14.544], [0.653, 16.236, 14.544], [5.877, 2.118, 11.994], [2.939, 1.059, 11.994], [0.0, 0.0, 11.994], [6.367, 5.294, 11.994], [3.428, 4.236, 11.994], [0.49, 3.177, 11.994], [6.857, 8.471, 11.994], [3.918, 7.412, 11.994], [0.98, 6.353, 11.994], [7.347, 11.648, 11.994], [4.408, 10.589, 11.994], [1.469, 9.53, 11.994], [7.836, 14.824, 11.994], [4.898, 13.766, 11.994], [1.959, 12.707, 11.994], [5.388, 16.942, 11.994], [2.449, 15.883, 11.994], [4.082, 2.471, 9.422], [1.143, 1.412, 9.422], [6.53, 0.353, 9.422], [4.571, 5.647, 9.422], [1.633, 4.588, 9.422], [7.02, 3.53, 9.422], [5.061, 8.824, 9.422], [2.122, 7.765, 9.422], [7.51, 6.706, 9.422], [5.551, 12.001, 9.422], [2.612, 10.942, 9.422], [8.0, 9.883, 9.422], [6.041, 15.177, 9.422], [3.102, 14.118, 9.422], [0.163, 13.06, 9.422], [3.592, 17.295, 9.422], [0.653, 16.236, 9.422], [5.877, 2.118, 7.0], [2.939, 1.059, 7.0], [0.0, 0.0, 7.0], [6.367, 5.294, 7.0], [3.428, 4.236, 7.0], [0.49, 3.177, 7.0], [6.857, 8.471, 7.0], [3.918, 7.412, 7.0], [0.98, 6.353, 7.0], [7.347, 11.648, 7.0], [4.408, 10.589, 7.0], [1.469, 9.53, 7.0], [7.836, 14.824, 7.0], [4.898, 13.766, 7.0], [1.959, 12.707, 7.0], [5.388, 16.942, 7.0], [2.449, 15.883, 7.0]]}, "structure_after_dft": {"cell_A": [[8.326, 0.0, 0.0], [0.0, 18.001, 0.0], [0.0, 0.0, 29.943]], "symbols": ["Sn", "Sn", "Se", "Se", "Sn", "Sn", "Se", "Se", "Sn", "Sn", "Se", "Se", "Sn", "Sn", "Se", "Se", "Sn", "Sn", "Se", "Se", "Sn", "Sn", "Se", "Se", "Sn", "Sn", "Se", "Se", "Sn", "Sn", "Se", "Se", "Hf", "Hf", "Hf", "Hf", "Hf", "Hf", "Hf", "Hf", "Hf", "Hf", "Hf", "Hf", "Hf", "Hf", "Hf", "Hf", "Hf", "Hf", "Hf", "Hf", "Hf", "Hf", "Hf", "Hf", "Hf", "Hf", "Hf", "Hf", "Hf", "Hf", "Hf", "Hf", "Hf", "Hf", "Hf", "Hf", "Hf", "Hf", "Hf", "Hf", "Hf", "Hf", "Hf", "Hf", "Hf", "Hf", "Hf", "Hf", "Hf", "Hf", "Hf", "Hf", "Hf", "Hf", "Hf", "Hf", "Hf", "Hf", "Hf", "Hf", "Hf", "Hf", "Hf", "Hf", "Hf", "Hf", "Hf", "Hf", "Hf", "Hf", "Hf", "Hf", "Hf", "Hf", "Hf", "Hf", "Hf", "Hf", "Hf", "Hf", "Hf", "Hf", "Hf", "Hf", "Hf"], "positions_A": [[2.426, 8.597, 19.304], [5.258, 10.612, 21.704], [3.127, 8.568, 21.793], [3.691, 12.082, 18.962], [0.792, 10.998, 19.405], [4.572, 15.43, 21.865], [2.712, 13.67, 22.364], [4.217, 15.465, 18.94], [1.838, 17.608, 19.475], [5.251, 20.489, 22.228], [2.806, 17.513, 21.873], [4.723, 18.692, 18.881], [2.061, 20.627, 19.513], [4.939, 24.556, 22.498], [2.837, 22.76, 22.777], [3.02, 23.833, 19.067], [5.689, 6.65, 19.579], [9.028, 10.948, 22.357], [7.118, 9.044, 22.662], [6.392, 10.024, 19.015], [6.717, 13.847, 19.636], [9.085, 15.448, 22.272], [7.136, 12.988, 22.048], [9.464, 14.318, 18.889], [7.377, 16.758, 19.799], [9.256, 20.234, 22.381], [6.994, 18.375, 21.943], [7.666, 19.904, 18.882], [5.131, 21.702, 19.512], [9.112, 24.086, 21.787], [7.383, 22.182, 22.841], [8.224, 23.162, 18.967], [5.863, 2.102, 16.919], [2.905, 0.987, 16.957], [-0.004, -0.025, 17.039], [6.381, 5.223, 16.975], [3.44, 4.122, 16.992], [0.506, 3.227, 16.932], [6.885, 8.342, 17.033], [3.985, 7.344, 16.964], [1.073, 6.381, 16.998], [7.356, 11.612, 16.983], [4.433, 10.438, 17.04], [1.508, 9.425, 16.839], [7.788, 14.774, 16.904], [4.903, 13.662, 17.066], [1.931, 12.588, 16.977], [5.447, 16.887, 17.033], [2.426, 15.814, 17.004], [4.082, 2.471, 14.536], [1.143, 1.412, 14.536], [6.53, 0.353, 14.536], [4.571, 5.647, 14.536], [1.633, 4.588, 14.536], [7.02, 3.53, 14.536], [5.061, 8.824, 14.536], [2.122, 7.765, 14.536], [7.51, 6.706, 14.536], [5.551, 12.001, 14.536], [2.612, 10.942, 14.536], [8.0, 9.883, 14.536], [6.041, 15.177, 14.536], [3.102, 14.118, 14.536], [0.163, 13.06, 14.536], [3.592, 17.295, 14.536], [0.653, 16.236, 14.536], [5.877, 2.118, 12.017], [2.939, 1.059, 12.017], [0.0, 0.0, 12.017], [6.367, 5.294, 12.017], [3.428, 4.236, 12.017], [0.49, 3.177, 12.017], [6.857, 8.471, 12.017], [3.918, 7.412, 12.017], [0.98, 6.353, 12.017], [7.347, 11.648, 12.017], [4.408, 10.589, 12.017], [1.469, 9.53, 12.017], [7.836, 14.824, 12.017], [4.898, 13.766, 12.017], [1.959, 12.707, 12.017], [5.388, 16.942, 12.017], [2.449, 15.883, 12.017], [4.082, 2.471, 9.448], [1.143, 1.412, 9.448], [6.53, 0.353, 9.448], [4.571, 5.647, 9.448], [1.633, 4.588, 9.448], [7.02, 3.53, 9.448], [5.061, 8.824, 9.448], [2.122, 7.765, 9.448], [7.51, 6.706, 9.448], [5.551, 12.001, 9.448], [2.612, 10.942, 9.448], [8.0, 9.883, 9.448], [6.041, 15.177, 9.448], [3.102, 14.118, 9.448], [0.163, 13.06, 9.448], [3.592, 17.295, 9.448], [0.653, 16.236, 9.448], [5.877, 2.118, 7.085], [2.939, 1.059, 7.085], [0.0, 0.0, 7.085], [6.367, 5.294, 7.085], [3.428, 4.236, 7.085], [0.49, 3.177, 7.085], [6.857, 8.471, 7.085], [3.918, 7.412, 7.085], [0.98, 6.353, 7.085], [7.347, 11.648, 7.085], [4.408, 10.589, 7.085], [1.469, 9.53, 7.085], [7.836, 14.824, 7.085], [4.898, 13.766, 7.085], [1.959, 12.707, 7.085], [5.388, 16.942, 7.085], [2.449, 15.883, 7.085]]}}], "notes_on_the_results": {"notes": ["a bond in the sheet has changed by over 10%, so the barriers only say where the free sheet's edges would lie"]}, "run_times": ["starting structure from the learned potential PET-MAD, 2 runs (100 to 117 atoms): 160 to 166 s each on 16 vCPUs (AMD EPYC).", "r²SCAN+rVV10 relaxation in our DFT code, 3 runs (100 to 117 atoms): 2,890 to 5,632 s each on 60 vCPUs (Intel Xeon).", "r²SCAN+rVV10 single point in our DFT code, 2 runs (100 to 117 atoms): 275 to 536 s each on 60 vCPUs (AMD EPYC, Intel Xeon).", "r²SCAN+rVV10 single points on the whole and its two parts in our DFT code, 2 runs (100 to 117 atoms): 350 to 360 s each on 60 vCPUs (AMD EPYC)."]}